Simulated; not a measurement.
{"formula": "K2BeTe2", "space_group": "Ibam", "property": "effective masses", "method": {"name": "r²SCAN+rVV10 without spin–orbit coupling or phonons, as the bare bands' conductivity masses, averaged over each edge's carriers at 300 K", "program": "The DFT code and BoltzTraP2 26.3.1", "known_error": "In our tests against HSE06 with spin–orbit coupling, r²SCAN's mean masses were 8% off for the electrons of 12 semiconductors and 13% off for the holes of nine, which were mostly too light."}, "notes": ["A carrier's mass is the harmonic mean over directions.", "The distance to the next band is the least at one k-point, among the states within 0.1 eV of the edge.", "Spin–orbit coupling on its heavy atoms can change the masses markedly.", "Coordinates of k are in the reciprocal axes of the conventional cell.", "The remaining notes are on the crystal's structure and ground state.", "The gap in r²SCAN+rVV10 is typically 20 to 30% too narrow, by our tests.", "With spin–orbit coupling a gap in r²SCAN+rVV10 is usually too narrow, so it needn't be nearer the real one than the gap without."], "values": {"electron_mass_mₑ": 0.75, "electron_masses_by_direction_mₑ": {"along c": 0.62, "along a": 0.71, "along b": 1.0}, "electron_density_of_states_mass_mₑ": 1.2, "effective_density_of_conduction_states_at_300_K_per_cm3": 3.3e+19, "conduction_bottom_at": "near k = (0, 1, 0.3)", "distance_to_the_next_conduction_band_eV": 0.61, "hole_mass_mₑ": 2.0, "hole_masses_by_direction_mₑ": {"along c": 0.94, "along b": 4.0, "along a": 6.1}, "hole_density_of_states_mass_mₑ": 3.9, "effective_density_of_valence_states_at_300_K_per_cm3": 2e+20, "valence_top_at": "zone-boundary point k = (0, 1, 0)", "distance_to_the_next_valence_band_eV": 0.01}, "structure": {"cell": {"a": 7.119, "b": 13.76, "c": 6.598}, "sites": [["K", "8j", 0.1781, 0.3574, 0], ["Be", "4a", 0, 0, 0.25], ["Te", "8j", 0.1811, 0.1011, 0]], "relaxed_in": "r²SCAN+rVV10", "starting_structure": "a calculated one, made by putting other elements into a structure from the Materials Project or the Crystallography Open Database and relaxing it with the learned potential PET-OMat"}, "ground_state": {"method": "r²SCAN+rVV10", "program": "dft", "energy_above_hull_meV_per_atom": 0, "magnetic_order": "none"}, "run_times": {"this_property": ["r²SCAN+rVV10 single point with band energies, 3 runs (10 atoms, 32 k-points): from 12 s (bands at 2 k-points) to 22 s (bands at 40 k-points) on 4 vCPUs (Intel Xeon), summing to 54 s.", "r²SCAN+rVV10 single point with band energies, 4 runs (10 atoms, 32 k-points): from 9 s (bands at 252 k-points) to 17 s (bands at 320 k-points) on 16 vCPUs, summing to 54 s.", "BoltzTraP2, band interpolation and Boltzmann transport (10 atoms, 6 bands, 550 irreducible k-points): 15 s on 4 vCPUs (AMD EPYC).", "Together these used 19 vCPU-minutes."]}}